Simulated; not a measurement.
{"formula": "Bi3InS6", "space_group": "R3m", "property": "refractive index and optical absorption", "method": {"name": "r²SCAN+rVV10 by independent particles, moved to HSE06's gap, without excitons, local fields, phonons or spin–orbit coupling", "program": "dft", "known_error": "In our test on PbTe, whose gap spin–orbit coupling nearly closes, this method falsely made it a solar cell of 28% efficiency."}, "notes": ["Local fields would lower the index and the absorption most for light polarised perpendicular to its layers. In our tests on four layered semiconductors, that index less the one within the layers was 0.2 to 0.6 too high, so a large birefringence may be half the real one, and a small one many times too small or of the wrong sign. If p, d or f levels of Bi form a band edge, spin–orbit coupling mixes them, which can brighten a weak or forbidden transition, though not one that parity forbids, and can shrink the spread between polarisations.", "The onsets share the error of HSE06's gap. In our tests on 56 compounds of Tl, Pb or Bi, HSE06 without spin–orbit coupling missed the measured gap by 0.5 eV on average, and was usually too wide.", "Coordinates of k are in the reciprocal axes of the conventional cell.", "The remaining notes are on the crystal's structure and ground state.", "The ground state's two gaps alone don't show whether spin–orbit coupling has inverted the bands.", "Without spin–orbit coupling, the gap in r²SCAN+rVV10 of a compound of Pb, Bi or Po can be far wider than the real one, as it is in PbTe and Bi₂Te₃.", "With spin–orbit coupling a gap in r²SCAN+rVV10 is usually too narrow, unless the bands are inverted, so it needn't be nearer the real one than the gap without."], "caution": "Some of these results are doubtful; see the notes after them.", "structure": {"cell": {"a": 3.96, "c": 55.662}, "sites": [["Bi", "3a", 0, 0, 0], ["Bi", "3a", 0, 0, 0.103], ["Bi", "3a", 0, 0, 0.5041], ["In", "3a", 0, 0, 0.6022], ["S", "3a", 0, 0, 0.197], ["S", "3a", 0, 0, 0.2993], ["S", "3a", 0, 0, 0.41], ["S", "3a", 0, 0, 0.6927], ["S", "3a", 0, 0, 0.8034], ["S", "3a", 0, 0, 0.915]], "relaxed_in": "r²SCAN+rVV10", "starting_structure": "a calculated one, made by putting other elements into a structure from the Materials Project or the Crystallography Open Database and relaxing it with the learned potential PET-OMat"}, "values": {"refractive_index_at_long_wavelengths": 3.34, "electronic_permittivity": 11.2, "refractive_index_at_589_nm": 4.07, "refractive_index_at_589_nm_by_polarisation": {"across c": 4.15, "along c": 3.93}, "birefringence_at_long_wavelengths": 0.141, "birefringence_at_589_nm": 0.22, "abbe_number": null, "onset_of_direct_absorption_at_1_per_μm_eV": 1.93, "onset_above_band_gap_eV": 0.48, "onset_of_direct_absorption_at_10_per_μm_eV": 2.38, "direct_absorption_at_589_nm_per_μm": 2.2, "efficiency_of_an_ideal_solar_cell_0.5_μm_thick_by_direct_absorption_percent": 20.6}, "ground_state": {"method": "r²SCAN+rVV10", "program": "dft", "energy_above_hull_meV_per_atom": 42, "magnetic_order": "none"}, "notes_on_the_results": {"notes": ["Spin–orbit coupling takes much of HSE06's gap, so this spectrum, which lacks it, may be far from the real one.", "Every transition is moved up by 0.29 eV, which makes the least direct gap 1.46 eV, as in HSE06. That is also its band gap.", "The transition across r²SCAN+rVV10's least direct gap, at the zone-boundary point k = (0, 0, 1.5), is weak: its Kane energy 2|p|²/m is 0.35 eV, as a mean over polarisations (0.00 across c and 1.1 along c). The first transition at that point whose mean Kane energy is 1 eV or more lies 1.29 eV higher.", "Direct absorption that is under 1 per μm, but can still matter in a thick piece, begins at the least direct gap of 1.46 eV.", "Some polarisation reaches 1 per μm at 1.75 eV, and at 2.03 eV all of them do, a spread of 0.28 eV. By axis, it is first reached at 2.03 eV across c and 1.75 eV along c.", "Up to 8 eV, the mean ε₂, smoothed, has a peak of 23 at 3.8 eV.", "Light of 589 nm lies above the direct gap, so the index there is the real part of a complex one, which we haven't tested and which can change fast with the wavelength. The mean index rises by 0.6053 from 656 to 486 nm, for an Abbe number of 5.1, which doesn't count, since the crystal absorbs at or near those wavelengths.", "Sunlight (AM1.5G) offers 30.5 mA/cm² above the band gap of 1.46 eV, of which a film 500 nm thick on a mirror, with no reflection at its front, absorbs 19.5. With only the radiative loss of a perfect absorber with that gap, a film's efficiency would be 20.6%.", "Spin–orbit coupling, which is left out, narrows the least direct gap by 0.64 eV, and may move the onsets by as much. The absorption at 589 nm could then be much stronger. A solar cell's efficiency could be far from this one.", "The remaining notes are on the crystal's structure and ground state.", "The crystal's relaxation moved far from the starting structure."]}, "run_times": {"this_property": ["HSE06 single point with band energies (10 atoms, 64 k-points, bands at 4 k-points): 58 s on 16 vCPUs (AMD EPYC).", "r²SCAN+rVV10 single point with independent-particle optics, 2 runs (10 atoms, 100 k-points): 38 s (1 k-point for the optics, 16 empty bands) and 4.5 min (47 empty bands) on 4 vCPUs (Intel Xeon).", "Together these used 36 vCPU-minutes."]}}